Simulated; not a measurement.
{"formula": "SrAg2RuCl8", "space_group": "P-1", "property": "refractive index and optical absorption", "method": {"name": "r²SCAN+rVV10 by independent particles, moved to HSE06's gap, without excitons, local fields, phonons or spin–orbit coupling", "program": "dft", "known_error": "We have no test on magnets, and in our tests on 54 other crystals with direct gaps over 1.2 eV, it missed the refractive index measured below the gap by 3% on average."}, "notes": ["The onsets share the error of HSE06's gap. In our one test on a magnet of a 4d or 5d metal HSE06's gap was about 2 eV wider than the measured one, and in 44 magnetic insulators of 3d metals it missed by 0.7 eV on average.", "The remaining notes are on the crystal's structure and ground state.", "Without a U, the gap in r²SCAN+rVV10 of a compound with moments on an open d shell can be several times too narrow.", "r²SCAN+rVV10 can choose the wrong magnetic order, or give one to a crystal that really has none."], "caution": "Some of these results are doubtful; see the notes after them.", "values": {"refractive_index_at_long_wavelengths": 2.46, "electronic_permittivity": 6.05, "refractive_index_at_589_nm": 2.01, "refractive_index_at_589_nm_by_polarisation": {"at 22° from c": 1.75, "at 32° from b": 1.94, "at 23° from a": 2.32}, "birefringence_at_long_wavelengths": 0.437, "birefringence_at_589_nm": 0.569, "abbe_number": null, "onset_of_direct_absorption_at_1_per_μm_eV": 1.2, "onset_above_band_gap_eV": 0.04, "onset_of_direct_absorption_at_10_per_μm_eV": 1.26, "direct_absorption_at_589_nm_per_μm": 8.9, "efficiency_of_an_ideal_solar_cell_0.5_μm_thick_by_direct_absorption_percent": 32.0}, "structure": {"cell": {"a": 6.329, "b": 6.198, "c": 8.152, "alpha": 66.22, "beta": 87.2, "gamma": 78.38}, "sites": [["Ag", "2i", 0.4771, 0.2519, 0.2237], ["Sr", "1a", 0, 0, 0], ["Ru", "1b", 0, 0, 0.5], ["Cl", "2i", 0.0345, 0.2967, 0.209], ["Cl", "2i", 0.1407, 0.2185, 0.6314], ["Cl", "2i", 0.3432, 0.8015, 0.4831], ["Cl", "2i", 0.4336, 0.7272, 0.0902]], "relaxed_in": "r²SCAN+rVV10", "starting_structure": "a calculated one from the Alexandria database"}, "ground_state": {"method": "r²SCAN+rVV10", "program": "dft", "energy_above_hull_meV_per_atom": 51, "magnetic_order": "antiferromagnetic"}, "notes_on_the_results": {"notes": ["Every transition is moved up by 0.81 eV, which makes the least direct gap 1.19 eV, as in HSE06. The band gap in HSE06 is 1.17 eV, and without phonons nothing is absorbed between the two.", "The transition across r²SCAN+rVV10's least direct gap is forbidden or nearly so: its Kane energy 2|p|²/m is under 0.01 eV. No transition at that point up to 3.0 eV higher has a mean Kane energy of 1 eV. But absorption is strong just above that gap, so the transition across the least direct gap doesn't describe the edge.", "The polarisations' onsets lie close together: their spread, from where one reaches 1 per μm to where all do, is 0.06 eV.", "Up to 8 eV, the mean ε₂, smoothed by 0.1 eV, has 5 peaks, of which the lowest in energy and the most prominent are 8.4 at 1.4 eV, 2.0 at 2.2 eV, 2.9 at 5.6 eV and 2.9 at 7.4 eV.", "Light of 589 nm lies above the direct gap, so the index there is the real part of a complex one, which we haven't tested and which can change fast with the wavelength. The mean index rises by 0.1035 from 656 to 486 nm, for an Abbe number of 9.8, which doesn't count, since the crystal absorbs at or near those wavelengths.", "Sunlight (AM1.5G) offers 41.7 mA/cm² above the band gap of 1.17 eV, of which a film 500 nm thick on a mirror, with no reflection at its front, absorbs 39.9. With only the radiative loss of a perfect absorber with that gap, a film's efficiency would be 32.0%. That is as uncertain as the absorption near the edge.", "The shift exceeds the gap that it corrects, so the strength of the absorption near the edge is uncertain. Where that absorption is strong, the index is uncertain too, even at long wavelengths. In a magnet one shift for all transitions is crude, and those within an ion's own shell, which colour many such crystals, are missing.", "The remaining notes are on the crystal's structure and ground state.", "The crystal's relaxation moved far from the starting structure.", "The ground state leaves out spin–orbit coupling, which is strong on Ru, and can change or remove the moments, and with them the order and any gap."]}, "run_times": {"this_property": ["HSE06 single point with band energies (24 atoms, 16 k-points, bands at 5 k-points, spin-polarised): 84 s on 32 vCPUs (Intel Xeon).", "r²SCAN+rVV10 single point with independent-particle optics (24 atoms, 90 k-points, 245 bands, k·p interpolation between the k-points, spin-polarised): 5.0 min on 16 vCPUs (Intel Xeon).", "r²SCAN+rVV10 single point with independent-particle optics (24 atoms, 90 k-points, 1 k-point for the optics, 50 empty bands, spin-polarised): 2.0 min on 16 vCPUs (Intel Xeon).", "Together these used 2.6 vCPU-hours."]}}